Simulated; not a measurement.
{"title": "Co-reactant's ligand exchange, on hydroxylated bixbyite In₂O₃(111), with 3.4 bridging OH per nm²: first Sn(OMe)₄ monomer binds at O–H and loses OMe as MeOH; and in this step H₂O replaces the grafted group's OMe with OH, releasing MeOH", "sort": "co-reactant's ligand exchange", "process": "Steps of this sort occur in a co-reactant's half-cycle of atomic layer deposition. These molecules and this surface are one of many combinations that were calculated for comparison, and need not be a working process.", "equation": "O–Sn(OMe)₃* + H₂O → O–Sn(OH)(OMe)₂* + MeOH", "notation": "A star marks what is bound to the surface. The atoms before a grafted atom count the surface's hydrogens that its ligands have taken, and it may be bonded to more. OMe is methoxo.", "surface": "hydroxylated bixbyite In₂O₃(111), with 3.4 bridging OH per nm², carrying the product of O–H* + Sn(OMe)₄ → O–Sn(OMe)₃* + MeOH. Its Sn atom is bonded to two O of the face's own", "molecules": ["Sn(OMe)₄, tetramethoxotin", "H₂O, water", "MeOH, methanol"], "series": [{"series": "on several surfaces: first Sn(OMe)₄ monomer binds at X–H and loses OMe as MeOH; and in this step H₂O replaces the grafted group's OMe with OH, releasing MeOH", "what_changes": "the surface", "here": "hydroxylated bixbyite In₂O₃(111), with 3.4 bridging OH per nm²"}, {"series": "on hydroxylated bixbyite In₂O₃(111), with 3.4 bridging OH per nm²: first SnL₄ binds at O–H and loses L as HL; and in this step H₂O replaces the grafted group's L with OH, releasing HL", "what_changes": "the ligand L", "here": "OMe"}], "method": {"slab": "The slab was cut from the bulk crystal, with 3 trilayers, of which the lowest is held. Water was split on it, at places that were sought with the learned potential PET-MAD and ranked in r²SCAN+rVV10. Its back has the same ending, which is held too. The cell has r²SCAN+rVV10's own lattice constants. For this record DFT relaxed all but the 49 held atoms of the slab's 153 (In₄₈SnC₃H₂₀O₈₁), in a periodic cell of 14.32 by 14.32 Å at 120° (1.78 nm²) that is 27.5 Å high.", "dft": "Plane-wave PAW DFT in our DFT code, with a cutoff of 540 eV (around which the plane waves fade out), the Γ point alone, Gaussian smearing of 0.01 eV and a dipole correction. Each gas is one molecule in a box, at the same cutoff. Structures were converged on r²SCAN+rVV10's own forces, to 0.03 eV/Å unless a doubt says otherwise, by our optimiser, in which a learned potential only chooses the next point. Each energy is then a single point with a search for lower electronic states, magnetic ones included. The values in HSE06-D3(BJ), rev-vdW-DF2 and RPBE are such single points on r²SCAN+rVV10's structures, and not those methods' own minima or saddles. RPBE has no dispersion term, so can put a state that dispersion binds, as it does a large adsorbed molecule, far too high.", "search": "Paths were searched with the potential PET-MAD (PET-MAD-S 1.6, learned from r²SCAN without spin), with D3(BJ) added. From 5 choices of reacting atoms it relaxed 197 poses with the bonds half made, tried to climb from 32 of them to saddles, and drove the bonds from 20 other starts, and found 45 paths, repeats included. The choices were of these sorts: at the grafted Sn, with the molecule's hydrogen going straight to the OMe; at the grafted Sn, with the molecule's proton passed on by an OH bonded to three In; at the grafted Sn, with the molecule's proton passed on by an OH bonded to two In. A second learned potential made 161 further searches for saddles and relaxed 200 poses of the adsorbed gas. 6 of the lowest paths were then tried in DFT. The record gives one that runs downhill from the gas if there is one, and otherwise the lowest, preferring those without side reactions. Each saddle has a negative curvature in DFT, and was followed down on both sides. A lower path, or another reaction altogether, may exist. Any barrier between the gas and the path's start wasn't searched for in DFT.", "zero_point_terms": "They are harmonic, from the vibrations of 18 atoms at and around the reacting bonds, with all the others held. Each is for r²SCAN+rVV10's own states, and needn't suit a method whose value is between others.", "warnings": "The optimiser's points go through the program's interface for dynamics, which can warn of a trajectory's energy whenever the search jumps to an unrelated structure. A real change of electronic state at a given structure shows against its single point, and is then listed as a doubt."}, "known_errors": ["This sort of step missed our check against measurements. Against 4 measured apparent activation energies, of silanes with silica's OH and of water with Al–CH₃, with zero-point terms added, r²SCAN+rVV10 was off by 0.27 eV on average (31% of their mean size), and too low in 2. On the same structures the error was 0.26 eV (30%) in HSE06-D3(BJ), 0.28 eV (33%) in rev-vdW-DF2, 0.48 eV (56%) in RPBE. Of 5 differences over 0.3 eV between those cases, r²SCAN+rVV10 had the right sign in 3, and was off by 0.45 eV (55%) on average. One reference was measured in supercritical CO₂, and one is our slope through two measured rates. No barrier of a metal precursor, or on a nitride, was checked. As a rough test of energies, one molecule's ligand exchanges in r²SCAN+rVV10 released this share of a whole cycle's measured heat, which includes the film's condensation: 72% for Al₂O₃.", "In 97 random steps of this kind, searched with one potential, a second search with twice the tries found a path more than 0.1 eV lower, or one with no barrier, in 16, where barriers averaged 0.9 eV. Three slower ones hadn't ended, and neither search can find a mechanism that wasn't among its routes.", "On our structures, mostly of non-metals, VASP's single points repeated 133 of r²SCAN+rVV10's barriers to 0.008 eV on average (1% of their mean size), and 159 reaction energies to 0.012 eV (1%). A finer k-mesh moved such values by under 0.01 eV on average (under 1%), and by 0.17 eV at most.", "Energies are electronic ones, extrapolated to no smearing, with no zero-point, thermal or entropy terms and no spin–orbit coupling. They hold for this slab and coverage, and the slab's size wasn't varied for this case."], "doubts": ["Some of these results are doubtful; see the notes after them."], "reacting_bonds": {"site_and_mechanism": "at the grafted Sn, with the molecule's hydrogen going straight to the OMe", "bonds_to_form": ["H155–O150", "Sn138–O154"], "bonds_to_break": ["O154–H155"], "bonds_free_to_break_or_stay": ["In114–O150", "Sn138–O150"]}, "outcome": "One saddle was found on the path. The path's largest rise is from the adsorbed complex to the products apart.", "values": [{"quantity": "barrier", "definition": "The energy of the saddle less that of the adsorbed complex. The path itself starts 0.28 eV above the latter, and no barrier between those two was calculated.", "eV": {"r²SCAN+rVV10": 0.95, "HSE06-D3(BJ)": 1.02, "rev-vdW-DF2": 0.81, "RPBE": 0.75}, "agreement": "The slab's 3 methods with dispersion span 0.21 eV, or 22% of r²SCAN+rVV10's value.", "zero_point_term_to_add_eV": {"r²SCAN+rVV10": -0.05}}, {"quantity": "saddle's energy from the gas", "definition": "The energy of the saddle less that of the reactants apart. It's negative where the saddle lies below the gas's level.", "eV": {"r²SCAN+rVV10": -0.39, "HSE06-D3(BJ)": -0.18, "rev-vdW-DF2": -0.34, "RPBE": 0.1}, "agreement": "The slab's 3 methods with dispersion agree on the sign, and span 0.21 eV, or 54% of r²SCAN+rVV10's value. RPBE, without dispersion, has the opposite sign to r²SCAN+rVV10.", "zero_point_term_to_add_eV": {"r²SCAN+rVV10": 0.04}}, {"quantity": "reverse barrier", "definition": "The energy of the saddle less that of the path's end.", "eV": {"r²SCAN+rVV10": 0.01, "HSE06-D3(BJ)": 0.04, "rev-vdW-DF2": 0.03, "RPBE": 0.08}, "agreement": "The slab's 3 methods with dispersion span 0.03 eV.", "zero_point_term_to_add_eV": {"r²SCAN+rVV10": -0.07}}, {"quantity": "largest rise", "definition": "Each method's own largest rise from one state to a later one, between the reactants and the products, among the states that it calculated. In r²SCAN+rVV10 it's from the adsorbed complex to the products apart.", "eV": {"r²SCAN+rVV10": 1.45, "HSE06-D3(BJ)": 1.32, "rev-vdW-DF2": 1.25, "RPBE": 0.75}, "agreement": "The slab's 3 methods with dispersion span 0.20 eV, or 14% of r²SCAN+rVV10's value.", "zero_point_term_to_add_eV": {"r²SCAN+rVV10": -0.05}}, {"quantity": "adsorption energy", "definition": "The energy of the adsorbed complex less that of the reactants apart. It's negative where the gas binds, before it reacts. Only places near the reacting sites were searched.", "eV": {"r²SCAN+rVV10": -1.34, "HSE06-D3(BJ)": -1.2, "rev-vdW-DF2": -1.15, "RPBE": -0.65}, "agreement": "The slab's 3 methods with dispersion agree on the sign, and span 0.19 eV, or 14% of r²SCAN+rVV10's value. RPBE, without dispersion, has the same sign as r²SCAN+rVV10.", "zero_point_term_to_add_eV": {"r²SCAN+rVV10": 0.09}}, {"quantity": "reaction energy", "definition": "The energy of the products apart less that of the reactants apart. It's negative where the step releases energy. The surface after was relaxed from this path's end, and may not be in its lowest form.", "eV": {"r²SCAN+rVV10": 0.1, "HSE06-D3(BJ)": 0.12, "rev-vdW-DF2": 0.1, "RPBE": -0.13}, "agreement": "The slab's 3 methods with dispersion agree on the sign, and span 0.02 eV. RPBE, without dispersion, has the opposite sign to r²SCAN+rVV10.", "zero_point_term_to_add_eV": {"r²SCAN+rVV10": 0.04}}, {"quantity": "reaction energy to the lowest product found", "definition": "The same equation's energy, to the lowest product of a separate search over sites and conformers, which a learned potential proposed and DFT relaxed. No path to that product was calculated. This case's series take this value. Its route or site, before it relaxed: at the grafted Sn, with the molecule's hydrogen going straight to the OMe. In it Sn138 is bonded to O130, O154, O150, O145 and O124; O154 is bonded to H156 and Sn138. It's the lower of the two in r²SCAN+rVV10, but in RPBE the product of the plain reaction energy lies lower.", "eV": {"r²SCAN+rVV10": 0.03, "HSE06-D3(BJ)": 0.03, "rev-vdW-DF2": 0.02, "RPBE": -0.09}, "agreement": "The slab's 3 methods with dispersion agree on the sign, and span 0.01 eV."}, {"quantity": "reaction energy before anything leaves", "definition": "The energy of the path's end less that of the reactants apart.", "eV": {"r²SCAN+rVV10": -0.4, "HSE06-D3(BJ)": -0.22, "rev-vdW-DF2": -0.37, "RPBE": 0.02}, "agreement": "The slab's 3 methods with dispersion agree on the sign, and span 0.18 eV, or 45% of r²SCAN+rVV10's value.", "zero_point_term_to_add_eV": {"r²SCAN+rVV10": 0.11}}, {"quantity": "desorption energy of what leaves", "definition": "The energy of the products apart less that of the path's end. It includes the surface's relaxation afterwards, and no barrier to it was searched for.", "eV": {"r²SCAN+rVV10": 0.51, "HSE06-D3(BJ)": 0.34, "rev-vdW-DF2": 0.47, "RPBE": -0.15}, "agreement": "The slab's 3 methods with dispersion agree on the sign, and span 0.17 eV, or 33% of r²SCAN+rVV10's value. RPBE, without dispersion, has the opposite sign to r²SCAN+rVV10.", "zero_point_term_to_add_eV": {"r²SCAN+rVV10": -0.07}}], "rate_constants": {"about": "log₁₀ of rates in s⁻¹ over one saddle at one site, by harmonic transition-state theory. Each takes its method's energies, and r²SCAN+rVV10's quantum vibrations of the atoms that the zero-point terms cover, with those under 50 cm⁻¹ raised to that. The spread is that of the methods with dispersion. It isn't the whole error, since tunnelling, other paths, anharmonic motion and the other atoms' entropy are left out. None is given where a barrier is too low for the theory, or from a molecule that the method binds by under 3kT. They haven't been checked against measurements, and aren't rates of growth or etching.", "tables": [{"of": "From the gas over the saddle. It's for a free site and an ideal gas at 1 Torr, and holds while adsorbed molecules mostly desorb again. None is given where they would mostly fill the site. The products lie above this saddle, so the whole step can be far slower.", "rates": [{"celsius": 300, "log10_per_second": {"r²SCAN+rVV10": null, "HSE06-D3(BJ)": 2.8, "rev-vdW-DF2": 4.2, "RPBE": 0.3}}, {"celsius": 400, "log10_per_second": {"r²SCAN+rVV10": 4.2, "HSE06-D3(BJ)": 2.6, "rev-vdW-DF2": 3.8, "RPBE": 0.5}, "spread_in_decades": 1.6}]}, {"of": "From the adsorbed complex over the saddle. The molecule can desorb instead, so this doesn't rank gases by how readily they react. The products lie above this saddle, so the whole step can be far slower.", "rates": [{"celsius": 100, "log10_per_second": {"r²SCAN+rVV10": 0.0, "HSE06-D3(BJ)": -0.9, "rev-vdW-DF2": 1.9, "RPBE": 2.7}, "spread_in_decades": 2.8}, {"celsius": 200, "log10_per_second": {"r²SCAN+rVV10": 2.6, "HSE06-D3(BJ)": 1.9, "rev-vdW-DF2": 4.1, "RPBE": 4.7}, "spread_in_decades": 2.2}, {"celsius": 300, "log10_per_second": {"r²SCAN+rVV10": 4.2, "HSE06-D3(BJ)": 3.7, "rev-vdW-DF2": 5.5, "RPBE": 6.0}, "spread_in_decades": 1.8}, {"celsius": 400, "log10_per_second": {"r²SCAN+rVV10": 5.4, "HSE06-D3(BJ)": 4.9, "rev-vdW-DF2": 6.5, "RPBE": 6.9}, "spread_in_decades": 1.6}]}]}, "states": {"about": "All of these are r²SCAN+rVV10's, unless a key names another method. An atom's number is its place in the cell, and a bonded neighbour is any atom within about 1.3 times the sum of the covalent radii, which at a saddle can be a mere contact. Energies count from the surface before the step, with any arriving gas far away. An imaginary wavenumber is from DFT's curvature along a direction that the optimiser's model gave, so its size is a lower limit. Stiff vibrations are the harmonic ones above 1300 cm⁻¹, of the atoms around the reacting bonds alone. A slab's gap and edges are those of the whole thin slab at its k-points, surface states and underside included, so they aren't the material's own. Where a molecule has no bound empty level, its LUMO is a state of its box. The dipole is the whole cell's, and is positive where its positive end is on top.", "in_order": [{"state": "the surface before the step", "is": "a minimum", "lengths_Å": {"In114–O150": 2.2, "Sn138–O150": 2.02}, "stiff_vibrations_per_cm": [1457, 1493, 1500, 3006, 3074, 3120], "bonded_neighbours_Å": {"In114": "O123 2.13, O89 2.14, O122 2.15, O150 2.20, O124 2.21, O95 2.40", "Sn138": "O130 1.95, O140 1.99, O150 2.02, O145 2.03, O124 2.12", "O150": "C149 1.43, Sn138 2.02, In114 2.20"}, "bader_charges_e": {"In114": 1.97, "Sn138": 2.5, "O150": -1.23}, "gap_eV": {"r²SCAN+rVV10": 1.67, "HSE06-D3(BJ)": 2.71}, "band_edges_from_the_vacuum_eV": {"r²SCAN+rVV10": {"highest_filled": -6.18, "lowest_empty": -4.51}, "HSE06-D3(BJ)": {"highest_filled": -6.94, "lowest_empty": -4.24}}, "dipole_e_Å": -0.54}, {"state": "the arriving gas", "is": "a molecule of H₂O", "lengths_Å": {"O154–H155": 0.96}, "stiff_vibrations_per_cm": [1642, 3811, 3913], "bonded_neighbours_Å": {"O154": "H155 0.96, H156 0.96", "H155": "O154 0.96"}, "bader_charges_e": {"O154": -1.13, "H155": 0.57}, "homo_lumo_gap_eV": {"r²SCAN+rVV10": 7.22, "HSE06-D3(BJ)": 7.97}}, {"state": "the adsorbed complex", "is": "a minimum off the path, the lowest that was found with the gas whole, which may lie at another site", "energy_eV": -1.34, "lengths_Å": {"O154–H155": 0.97, "O154–In109": 2.25, "H156–O130": 1.57}, "bonded_neighbours_Å": {"In109": "O118 2.11, O122 2.17, O95 2.19, O84 2.19, O154 2.25, O99 2.28", "O130": "Sn138 1.97, In115 2.12", "O154": "H155 0.97, H156 1.03, In109 2.25", "H155": "O154 0.97", "H156": "O154 1.03"}, "bader_charges_e": {"In109": 1.98, "O130": -1.28, "O154": -1.23, "H155": 0.6, "H156": 0.64, "sum over the atoms from the gas": 0.01}, "gap_eV": {"r²SCAN+rVV10": 1.8, "HSE06-D3(BJ)": 2.77}, "dipole_e_Å": -0.35, "other_bonds_since_the_reactants": "In109–O154 formed"}, {"state": "the path's start", "is": "a minimum", "energy_eV": -1.06, "lengths_Å": {"H155–O150": 2.37, "Sn138–O154": 2.31, "O154–H155": 0.98, "In114–O150": 2.17, "Sn138–O150": 2.07}}, {"state": "the saddle", "is": "a saddle", "energy_eV": -0.39, "lengths_Å": {"H155–O150": 1.12, "Sn138–O154": 2.1, "O154–H155": 1.35, "In114–O150": 2.26, "Sn138–O150": 2.38}, "angles_deg": {"O154–H155–O150": 147, "In114–O150–H155": 103, "Sn138–O150–H155": 71, "H155–O154–Sn138": 79, "O150–Sn138–O154": 63}, "imaginary_wavenumber_per_cm": 290, "bonded_neighbours_Å": {"In114": "O89 2.13, O123 2.14, O122 2.15, O124 2.22, O150 2.26, O95 2.35", "Sn138": "O130 1.97, O140 1.98, O145 2.05, O154 2.10, O124 2.17, O150 2.38", "O150": "H155 1.12, C149 1.44, In114 2.26, Sn138 2.38", "O154": "H156 0.97, Sn138 2.10", "H155": "O150 1.12"}, "bader_charges_e": {"In114": 1.96, "Sn138": 2.51, "O150": -1.22, "O154": -1.23, "H155": 0.63}, "gap_eV": {"r²SCAN+rVV10": 1.21, "HSE06-D3(BJ)": 2.32}, "dipole_e_Å": -0.78}, {"state": "the path's end", "is": "a minimum", "energy_eV": -0.4, "lengths_Å": {"H155–O150": 1.02, "Sn138–O154": 2.05, "O154–H155": 1.6, "In114–O150": 2.3, "Sn138–O150": 2.47}, "bonded_neighbours_Å": {"In114": "O89 2.13, O123 2.14, O122 2.15, O124 2.21, O150 2.30, O95 2.35", "Sn138": "O130 1.97, O140 1.98, O154 2.05, O145 2.05, O124 2.19, O150 2.47", "O150": "H155 1.02, C149 1.44, In114 2.30, Sn138 2.47", "O154": "H156 0.97, Sn138 2.05", "H155": "O150 1.02"}, "bader_charges_e": {"In114": 1.96, "Sn138": 2.5, "O150": -1.22, "O154": -1.23, "H155": 0.64}, "gap_eV": {"r²SCAN+rVV10": 1.19, "HSE06-D3(BJ)": 2.3}, "dipole_e_Å": -0.78}, {"state": "the surface after the step", "is": "a minimum", "lengths_Å": {"Sn138–O154": 2.03}, "stiff_vibrations_per_cm": [3837], "bonded_neighbours_Å": {"In114": "O123 2.12, O89 2.15, O122 2.15, O154 2.21, O124 2.22, O95 2.39", "Sn138": "O130 1.95, O140 1.98, O145 2.02, O154 2.03, O124 2.12", "O154": "H156 0.96, Sn138 2.03, In114 2.21"}, "bader_charges_e": {"In114": 1.97, "Sn138": 2.5, "O154": -1.25}, "gap_eV": {"r²SCAN+rVV10": 1.63, "HSE06-D3(BJ)": 2.7}, "band_edges_from_the_vacuum_eV": {"r²SCAN+rVV10": {"highest_filled": -6.17, "lowest_empty": -4.55}, "HSE06-D3(BJ)": {"highest_filled": -6.97, "lowest_empty": -4.27}}, "dipole_e_Å": -0.57, "other_bonds_since_the_reactants": "In114–O154 formed"}, {"state": "the leaving gas", "is": "a molecule of CH₄O", "lengths_Å": {"H155–O150": 0.96}, "stiff_vibrations_per_cm": [1376, 1475, 1495, 1509, 2989, 3036, 3113, 3831], "bonded_neighbours_Å": {"O150": "H155 0.96, C149 1.42", "H155": "O150 0.96"}, "bader_charges_e": {"O150": -1.11, "H155": 0.56}, "homo_lumo_gap_eV": {"r²SCAN+rVV10": 6.43, "HSE06-D3(BJ)": 7.07}}]}, "structures": {"about": "Positions in Å of the reacting groups and the atoms that hold them, with the vacuum along +z. The slab is periodic in its plane, so two bonded atoms may be printed a cell apart. The minima and saddles are r²SCAN+rVV10's.", "the path's start": "O89 8.87 3.26 12.45; O95 9.05 0.76 13.70; In114 8.82 2.95 14.56; O122 6.86 2.10 14.74; O123 8.97 5.08 14.95; O124 10.94 2.46 14.95; O130 10.96 0.17 16.49; Sn138 10.92 2.07 17.05; O140 10.62 2.05 19.01; O145 12.95 2.40 17.24; C149 7.86 2.23 17.58; O150 8.93 2.51 16.69; H151 7.46 1.22 17.40; H152 7.06 2.95 17.42; H153 8.22 2.29 18.61; O154 10.91 4.38 17.04; H155 10.05 4.60 16.63; H156 11.57 4.64 16.34", "the saddle": "O89 8.89 3.25 12.43; O95 9.06 0.78 13.70; In114 8.86 2.96 14.55; O122 6.91 2.10 14.82; O123 8.95 5.08 14.85; O124 10.96 2.40 15.03; O130 10.74 0.09 16.48; Sn138 11.05 1.92 17.15; O140 10.47 1.75 19.04; O145 13.08 1.85 17.44; C149 7.79 2.92 17.69; O150 8.92 2.93 16.81; H151 7.23 2.01 17.52; H152 7.15 3.78 17.47; H153 8.15 2.95 18.72; O154 10.97 4.00 17.36; H155 9.68 3.72 17.06; H156 11.41 4.42 16.60", "the path's end": "O89 8.89 3.25 12.43; O95 9.06 0.78 13.70; In114 8.87 2.96 14.54; O122 6.91 2.10 14.82; O123 8.95 5.08 14.86; O124 10.95 2.41 15.03; O130 10.73 0.10 16.48; Sn138 11.09 1.92 17.17; O140 10.45 1.72 19.04; O145 13.11 1.74 17.45; C149 7.73 2.86 17.74; O150 8.86 2.94 16.84; H151 7.12 2.02 17.42; H152 7.15 3.78 17.67; H153 8.11 2.71 18.75; O154 11.05 3.95 17.41; H155 9.50 3.69 17.10; H156 11.49 4.37 16.65"}, "notes_on_the_results": {"doubts": ["In the adsorbed complex, from which the barrier counts, the gas is bonded to In109 and not to the reacting site. It binds there by 1.34 eV in r²SCAN+rVV10, so much of that value may be its release, and not the reaction's own barrier."]}, "run_times": ["search for the lowest product with the learned potential PET-MAD and D3(BJ), 2 runs (156 to 159 atoms): 438 to 960 s each on 16 vCPUs (AMD EPYC, Intel Xeon).", "first guesses at the step's saddles with the learned potential PET-MAD and D3(BJ), 2 runs (156 to 159 atoms): 799 to 889 s each on 16 vCPUs (AMD EPYC).", "relaxations with a learned potential, and not DFT, 3 runs (150 to 156 atoms): 41 to 61 s each on one shared H100.", "checks of the proposed structures with the learned potential PET-MAD and D3(BJ), 3 runs (156 to 159 atoms): 58 to 562 s each on 8 vCPUs (AMD EPYC).", "r²SCAN+rVV10 relaxation in our DFT code, with the learned potential PET-MAD choosing the steps, 15 runs (138 to 156 atoms): 72 to 356 s each on 16 vCPUs (AMD EPYC, Intel Xeon).", "r²SCAN+rVV10 single point in our DFT code, with a search for lower electronic states, 18 runs (138 to 156 atoms): 74 to 376 s each on 16 vCPUs (AMD EPYC, AMD EPYC 9755, Intel Xeon, Intel Xeon 6975P-C).", "r²SCAN+rVV10 relaxation of a molecule in our DFT code, with the learned potential PET-MAD choosing the steps (21 atoms): 25 s on 16 vCPUs (AMD EPYC).", "r²SCAN+rVV10 single point of a molecule in our DFT code, with a search for lower electronic states (21 atoms): 61 s on 16 vCPUs (Intel Xeon).", "search for the step's paths with the learned potential PET-MAD and D3(BJ) (156 atoms): 8,415 s on 16 vCPUs (AMD EPYC).", "searches for saddles and their ends with a learned potential, and not DFT, 3 runs (156 atoms): 26 to 372 s each on one shared H100.", "turning groups about their bonds, with no energies: 3 s on 4 vCPUs (AMD EPYC).", "r²SCAN+rVV10 relaxation of a molecule in our DFT code, with the learned potential PET-MAD choosing the steps, 3 runs (3 to 6 atoms): 12 to 33 s each on 8 vCPUs (AMD EPYC, Intel Xeon).", "r²SCAN+rVV10 single point of a molecule in our DFT code, with a search for lower electronic states, 3 runs (3 to 6 atoms): 15 to 25 s each on 8 vCPUs (AMD EPYC, AMD EPYC 9755).", "r²SCAN+rVV10 search for saddles and their ends in our DFT code, with the learned potential PET-MAD choosing the steps (156 atoms): 1,154 s on 16 vCPUs (AMD EPYC).", "rev-vdW-DF2 single point in our DFT code, with a search for lower electronic states, 2 runs (150 to 153 atoms): 76 to 82 s each on 16 vCPUs (AMD EPYC).", "RPBE single point in our DFT code, with a search for lower electronic states, 2 runs (150 to 153 atoms): 74 to 107 s each on 16 vCPUs (AMD EPYC 9755, Intel Xeon 6975P-C).", "HSE06-D3(BJ) single point in our DFT code, with a search for lower electronic states, 2 runs (150 to 153 atoms): 24 to 25 s each on one H100.", "ωB97M-V single point in our DFT code, with a search for lower electronic states (150 atoms): 42 s on one H100.", "rev-vdW-DF2 single point of a molecule in our DFT code, with a search for lower electronic states, 2 runs (3 to 6 atoms): 11 to 21 s each on 8 vCPUs (AMD EPYC, Intel Xeon).", "RPBE single point of a molecule in our DFT code, with a search for lower electronic states, 2 runs (3 to 6 atoms): 6 to 11 s each on 8 vCPUs (AMD EPYC, Intel Xeon).", "HSE06-D3(BJ) single point of a molecule in our DFT code, with a search for lower electronic states, 2 runs (3 to 6 atoms): 12 to 31 s each on 8 vCPUs (AMD EPYC, Intel Xeon).", "rev-vdW-DF2 single points on 4 structures in our DFT code, with a search for lower electronic states (156 atoms): 267 s on 16 vCPUs (AMD EPYC).", "RPBE single points on 4 structures in our DFT code, with a search for lower electronic states (156 atoms): 220 s on 16 vCPUs (AMD EPYC).", "HSE06-D3(BJ) single points on 4 structures in our DFT code, with a search for lower electronic states (156 atoms): 92 s on one H100.", "r²SCAN+rVV10 force constants by finite differences in our DFT code, 5 runs (150 to 156 atoms): 1,312 to 2,216 s each on 16 vCPUs (AMD EPYC, AMD EPYC 9755, Intel Xeon).", "r²SCAN+rVV10 force constants by finite differences in our DFT code, 2 runs (3 to 6 atoms): 35 to 125 s each on 8 vCPUs (AMD EPYC, AMD EPYC 9755)."]}